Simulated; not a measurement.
{"material": "amorphous SiO₂/largely crystalline HfO₂ with an oxide layer of 50% Bi and 50% Sc, at 3.6×10¹⁴ cations/cm²", "family": "thinner and thicker dipole layers between amorphous silica and largely crystalline hafnia", "design": {"dopant": "Sc", "codopant": "Bi", "share": 50, "cations": 4}, "added_cations_1e14_per_cm2": {"Bi": 1.81, "Sc": 1.81}, "method": "Learned potentials made this structure. NEP89 quenched the two films, and PET-MAD relaxed them, and then, with every mass set to 25 u, melted the middle of the stack at 5000 K, held it at 3200 K for 4.5 ps, cooled it to 1400 K in 9 ps and then to 100 K, and relaxed it. r²SCAN at 500 eV (PAW, Γ point, dipole correction) then relaxed it for up to 12 steps, towards 0.12 eV/Å. Atoms tagged 0 stayed where the potentials put them, and those tagged 2 moved as one body. The undoped stacks' and crystalline oxides' values were calculated beforehand in the DFT code, with the same PAW files. A threshold shift is the vacuum step of a blank, which is the same stack with a layer of HfO₂, less this stack's. The blank's layer has as many cations as this one. What HSE06 adds to the blank is taken from a blank with eight. No cell was tested for whether bonds still join the silica to the hafnia.", "check_against_measurements": "At this dose the method failed its check. With La, Al and Y, mean shifts from the blank were 0.165 V off, where predicting no shift gives 0.166, though the three came out in the measured order. From the stack with no layer, which wasn't the check's zero, they were 0.05 V off. The measured values were interpolated or scaled from other doses, and the other elements and quantities are unchecked at this one. No measured shift was compared for Bi. Measured with Sc alone, in other stacks: −0.05 V for a whole film of its oxide, with fixed charge taken out (Adachi et al., ECS Transactions 11(4), 157, 2007).", "limits": "There is no silicon channel, gate metal or fixed charge, and the layer was put at the interface by hand. The potentials have no explicit long-range electrostatics. PET-MAD's energies favour large dipoles more than r²SCAN's do, so it probably exaggerates differences between layers. The slab's free faces can set its gap. The melt's height is fixed by an assumed volume for each oxide, which the added thickness mostly repeats.", "note": "This is one small glass. Its step scatters from glass to glass by 0.6 to 1.2 V, depending on the layer, so only the mean of many is a prediction. A state's shares are as the DFT code divides it among the atoms, and another division would give other shares.", "zero_of_the_shifts": "The blank only adds HfO₂ to HfO₂, which should shift nothing, yet its vacuum step lies 0.21 ± 0.05 V from that of the stack with no layer, for an unknown cause. So the zero of these shifts is unsure by about that much, and those from the blank were mostly more negative than the measured ones.", "threshold_shift_of_all_cells_V": {"mean": -0.332, "standard_error": 0.062, "cells": 126, "mean_from_the_stack_with_no_layer": -0.119}, "r2SCAN": {"vacuum_step_hafnia_less_silica_eV": -0.646, "slab_gap_eV": 3.24, "highest_filled_state_shares": {"Si": 0.0, "O": 0.94, "Hf": 0.06, "Bi": 0.0, "Sc": 0.0}, "lowest_empty_state_shares": {"Si": 0.02, "O": 0.46, "Hf": 0.03, "Bi": 0.48, "Sc": 0.01}, "threshold_shift_V": -1.523, "largest_force_left_eV_per_angstrom": 0.093, "dopants": {"Bi": {"effective_coordination_number": 3.97, "oxygen_bond_angstrom": 2.241, "share_of_its_oxygens_on_Si": 0.71, "share_of_its_oxygens_on_Hf": 0.14}, "Sc": {"effective_coordination_number": 3.88, "oxygen_bond_angstrom": 1.994, "share_of_its_oxygens_on_Si": 0.71, "share_of_its_oxygens_on_Hf": 0.29}}, "Si_O_Si_bridges": 39, "oxygens_on_one_Si": 18, "O_O_bonds": 0}, "structure_from_the_learned_potentials": {"cell_angstrom": [10.5, 10.5, 28.0], "elements": "Si Si O O Si O Si O Si Si O O O O O O Si O O Si O O Si O O O O O Si O O O O Si O O Si Si O O Si O Si Si O O Si Si O O O O O O Si O O O O O O O Si O O Si O Si Si O O Si O O O O O O Hf O Hf O O O Hf O O O O O O O Hf O O Hf O O O Hf O Hf Hf Hf Hf O Hf O Hf Hf O Hf O O O O O Hf O O Hf Hf O O Hf Hf O O O O O O O O O Hf Hf O O O Hf O Hf Hf Bi Sc O O O Bi O Sc O O", "tags": "0101000011100001110111100100111111100110000111000101011000111001111011102221111221112111112212221111212212212112212121122121211112111222112111121111111111", "positions_angstrom": [[4.026, 0.804, 6.008], [8.931, 2.87, 11.454], [7.85, 9.579, 5.161], [7.689, 6.944, 9.715], [6.425, 9.243, 5.919], [7.815, 1.216, 8.375], [9.622, 6.257, 5.837], [5.628, 2.714, 8.655], [4.657, 7.682, 10.885], [0.944, 2.851, 10.13], [10.392, 6.22, 11.31], [0.784, 2.546, 5.317], [5.471, 4.987, 5.368], [0.204, 5.222, 5.136], [9.85, 6.064, 7.455], [5.066, 7.398, 9.324], [6.933, 2.103, 9.415], [1.995, 9.892, 9.377], [6.724, 6.075, 7.429], [6.36, 6.431, 8.974], [0.16, 4.136, 9.504], [3.61, 3.853, 10.026], [0.002, 5.389, 12.681], [9.876, 7.841, 5.49], [8.093, 5.905, 5.327], [3.913, 9.126, 11.001], [2.8, 4.302, 5.256], [1.184, 4.244, 7.329], [4.942, 9.498, 15.621], [6.308, 1.196, 10.612], [1.352, 6.402, 9.118], [1.878, 1.958, 9.174], [10.412, 1.924, 14.281], [4.754, 4.036, 8.943], [5.852, 5.038, 9.603], [3.598, 0.368, 7.541], [8.024, 10.09, 8.285], [0.624, 7.229, 10.309], [3.643, 10.334, 15.1], [4.524, 2.376, 5.851], [1.084, 0.961, 5.62], [5.212, 10.276, 5.535], [9.383, 9.387, 5.731], [8.509, 8.185, 10.363], [10.216, 2.001, 10.874], [5.501, 2.585, 12.767], [1.238, 4.073, 5.717], [2.177, 0.593, 8.33], [4.113, 4.438, 7.508], [6.172, 0.137, 13.067], [6.049, 7.687, 5.521], [5.983, 7.752, 11.735], [2.629, 0.649, 5.139], [7.956, 9.586, 9.785], [10.345, 1.989, 15.873], [6.734, 9.429, 7.521], [9.28, 9.691, 7.336], [1.032, 0.646, 7.207], [7.944, 3.177, 10.177], [1.719, 3.175, 11.526], [3.724, 6.566, 11.693], [10.432, 10.447, 5.038], [4.257, 4.004, 5.951], [5.332, 8.412, 14.497], [9.578, 4.08, 12.357], [2.362, 9.568, 10.915], [9.979, 8.128, 9.672], [0.467, 5.274, 8.349], [6.526, 1.458, 12.195], [6.469, 4.778, 16.219], [1.959, 0.117, 12.022], [6.55, 6.152, 5.834], [5.474, 9.753, 22.15], [7.94, 8.333, 20.807], [2.924, 9.876, 22.263], [1.983, 8.142, 16.211], [7.127, 6.327, 18.749], [0.259, 1.12, 20.329], [2.97, 6.584, 16.867], [10.447, 9.904, 22.306], [9.776, 1.33, 21.953], [4.434, 8.774, 17.004], [0.119, 8.077, 20.187], [9.178, 1.055, 16.501], [9.542, 4.667, 21.82], [1.579, 8.149, 11.226], [9.997, 8.829, 16.181], [8.552, 8.816, 18.226], [6.137, 0.06, 16.022], [1.535, 3.094, 18.549], [3.035, 6.534, 22.191], [7.964, 4.482, 20.636], [5.497, 1.44, 17.974], [0.539, 2.993, 22.1], [8.408, 6.359, 22.281], [6.695, 9.938, 20.58], [1.252, 9.644, 18.461], [8.573, 8.378, 11.942], [5.402, 4.978, 20.162], [8.976, 7.224, 15.27], [5.503, 1.277, 20.344], [6.152, 7.995, 18.134], [4.179, 8.216, 21.701], [1.868, 2.989, 20.574], [6.991, 8.704, 13.117], [2.691, 8.243, 20.287], [1.58, 9.939, 20.657], [0.123, 4.857, 20.014], [4.23, 1.03, 21.954], [2.916, 2.821, 17.046], [6.902, 2.762, 18.273], [9.601, 8.008, 21.858], [0.348, 6.419, 22.162], [5.439, 8.187, 20.021], [2.769, 4.781, 20.346], [9.793, 6.326, 17.013], [5.756, 1.72, 22.962], [6.045, 4.545, 18.181], [3.821, 6.192, 14.94], [8.626, 2.939, 22.662], [6.905, 6.308, 20.763], [0.413, 4.711, 17.87], [8.014, 0.849, 21.232], [10.179, 3.454, 16.535], [4.298, 4.917, 21.855], [5.881, 6.359, 15.31], [8.238, 9.138, 14.645], [7.1, 7.651, 16.385], [4.851, 6.366, 17.521], [3.455, 2.994, 22.024], [6.448, 10.125, 18.501], [1.516, 6.544, 18.42], [3.496, 0.845, 17.807], [5.527, 6.746, 22.138], [2.709, 1.125, 20.432], [1.662, 6.443, 20.593], [8.19, 9.916, 16.524], [2.156, 4.74, 16.649], [5.987, 4.272, 22.642], [4.354, 3.327, 18.332], [2.296, 10.109, 16.833], [2.935, 2.431, 13.794], [10.42, 8.092, 18.011], [6.816, 2.786, 21.722], [3.613, 4.067, 12.122], [4.598, 1.56, 14.311], [8.072, 1.919, 12.44], [4.698, 2.341, 16.086], [1.372, 1.369, 16.327], [2.583, 7.188, 13.437], [1.639, 5.297, 13.011], [1.301, 1.73, 12.94], [10.067, 6.281, 13.952], [7.343, 6.699, 14.023]]}, "structure_after_r2SCAN": {"cell_angstrom": [10.5, 10.5, 28.0], "elements": "Si Si O O Si O Si O Si Si O O O O O O Si O O Si O O Si O O O O O Si O O O O Si O O Si Si O O Si O Si Si O O Si Si O O O O O O Si O O O O O O O Si O O Si O Si Si O O Si O O O O O O Hf O Hf O O O Hf O O O O O O O Hf O O Hf O O O Hf O Hf Hf Hf Hf O Hf O Hf Hf O Hf O O O O O Hf O O Hf Hf O O Hf Hf O O O O O O O O O Hf Hf O O O Hf O Hf Hf Bi Sc O O O Bi O Sc O O", "tags": "0101000011100001110111100100111111100110000111000101011000111001111011102221111221112111112212221111212212212112212121122121211112111222112111121111111111", "positions_angstrom": [[4.026, 0.804, 6.008], [8.889, 2.827, 11.465], [7.85, 9.579, 5.161], [7.708, 6.934, 9.708], [6.425, 9.243, 5.919], [7.815, 1.216, 8.375], [9.622, 6.257, 5.837], [5.628, 2.714, 8.655], [4.68, 7.603, 10.92], [0.91, 2.821, 10.133], [10.406, 6.172, 11.33], [0.784, 2.546, 5.317], [5.471, 4.987, 5.368], [0.204, 5.222, 5.136], [9.85, 6.064, 7.455], [5.083, 7.38, 9.345], [6.916, 2.083, 9.424], [2.044, 9.889, 9.39], [6.724, 6.075, 7.429], [6.371, 6.417, 8.979], [0.153, 4.119, 9.501], [3.606, 3.853, 10.044], [0.028, 5.314, 12.682], [9.876, 7.841, 5.49], [8.093, 5.905, 5.327], [3.942, 9.053, 11.049], [2.8, 4.302, 5.256], [1.184, 4.244, 7.329], [4.875, 9.15, 15.671], [6.301, 1.151, 10.608], [1.358, 6.382, 9.132], [1.858, 1.951, 9.172], [10.298, 1.554, 14.323], [4.747, 4.032, 8.952], [5.861, 5.023, 9.599], [3.598, 0.368, 7.541], [8.024, 10.09, 8.285], [0.638, 7.198, 10.34], [3.568, 9.952, 15.11], [4.524, 2.376, 5.851], [1.084, 0.961, 5.62], [5.212, 10.276, 5.535], [9.383, 9.387, 5.731], [8.52, 8.173, 10.369], [10.173, 1.96, 10.869], [5.366, 2.321, 12.802], [1.238, 4.073, 5.717], [2.177, 0.593, 8.33], [4.113, 4.438, 7.508], [6.271, -0.062, 13.035], [6.049, 7.687, 5.521], [6.01, 7.636, 11.768], [2.629, 0.649, 5.139], [7.983, 9.577, 9.786], [10.24, 1.57, 15.921], [6.734, 9.429, 7.521], [9.28, 9.691, 7.336], [1.032, 0.646, 7.207], [7.917, 3.16, 10.191], [1.692, 3.093, 11.537], [3.746, 6.476, 11.711], [10.432, 10.447, 5.038], [4.257, 4.004, 5.951], [5.333, 8.121, 14.51], [9.598, 4.0, 12.375], [2.399, 9.519, 10.924], [10.001, 8.109, 9.708], [0.467, 5.274, 8.349], [6.499, 1.319, 12.21], [6.342, 4.446, 16.247], [2.006, 0.075, 12.033], [6.55, 6.152, 5.834], [5.441, 9.235, 22.214], [7.907, 7.816, 20.872], [2.891, 9.358, 22.328], [1.921, 7.691, 16.144], [7.01, 5.837, 18.794], [0.224, 0.615, 20.391], [2.878, 6.124, 16.846], [10.414, 9.386, 22.371], [9.743, 0.812, 22.018], [4.347, 8.308, 16.979], [0.102, 7.568, 20.264], [9.083, 0.652, 16.584], [9.51, 4.149, 21.885], [1.606, 8.111, 11.242], [9.966, 8.472, 16.322], [8.586, 8.426, 18.394], [6.046, -0.308, 16.151], [1.475, 2.646, 18.609], [3.002, 6.016, 22.255], [7.931, 3.964, 20.701], [5.409, 0.948, 18.016], [0.506, 2.475, 22.164], [8.376, 5.841, 22.346], [6.662, 9.42, 20.645], [1.269, 9.143, 18.524], [8.582, 8.327, 11.957], [5.375, 4.435, 20.223], [8.954, 6.897, 15.378], [5.47, 0.76, 20.409], [5.951, 7.472, 18.195], [4.146, 7.698, 21.766], [1.836, 2.471, 20.639], [7.03, 8.526, 13.184], [2.659, 7.725, 20.352], [1.547, 9.422, 20.721], [0.075, 4.395, 20.069], [4.198, 0.512, 22.018], [2.824, 2.352, 17.072], [6.811, 2.285, 18.226], [9.568, 7.491, 21.923], [0.316, 5.901, 22.227], [5.39, 7.699, 20.104], [2.736, 4.263, 20.411], [9.747, 5.918, 17.07], [5.723, 1.202, 23.026], [5.933, 4.062, 18.198], [3.804, 5.879, 14.913], [8.593, 2.421, 22.727], [6.872, 5.79, 20.828], [0.371, 4.258, 17.936], [7.982, 0.331, 21.297], [10.109, 3.033, 16.598], [4.265, 4.399, 21.92], [5.874, 6.034, 15.284], [8.178, 8.797, 14.811], [7.035, 7.259, 16.494], [4.675, 5.905, 17.664], [3.422, 2.476, 22.089], [6.383, 9.61, 18.545], [1.493, 6.064, 18.456], [3.414, 0.36, 17.782], [5.494, 6.228, 22.202], [2.676, 0.607, 20.497], [1.629, 5.926, 20.657], [8.103, 9.511, 16.732], [2.099, 4.27, 16.655], [5.954, 3.754, 22.706], [4.273, 2.808, 18.38], [2.169, 9.652, 16.833], [2.773, 2.256, 13.845], [10.374, 7.639, 18.12], [6.783, 2.269, 21.787], [3.569, 3.945, 12.155], [4.384, 1.255, 14.268], [8.007, 1.903, 12.453], [4.56, 1.946, 16.061], [1.257, 0.926, 16.359], [2.65, 7.085, 13.498], [1.66, 5.218, 13.001], [1.158, 1.611, 12.928], [10.087, 6.152, 13.98], [7.352, 6.387, 14.062]]}, "run_times": ["melt and quench of 2 cells with the learned potential PET-MAD, 64 runs (154 atoms): 2,175 to 4,203 s each on 4 vCPUs (AMD EPYC, Intel Xeon).", "r²SCAN relaxation, 128 runs (154 atoms): 75 to 1,168 s each on 16 vCPUs (AMD EPYC, Intel Xeon).", "HSE06 single point, 4 runs (154 atoms): 345 to 671 s each on 16 vCPUs (AMD EPYC, Intel Xeon)."]}